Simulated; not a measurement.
{"step": "CNH2* → CNH* + H*", "face": "β-Mo₂N(001)", "about": "Part of a network of reactions for the thermal atomic layer deposition of Mo2N on itself. The slab was cut from the crystal at rev-vdW-DF2's lattice (a = 4.244, c = 7.987 Å), and is 10.3 Å thick, with its lowest 67% of atoms held and Mo and N outermost. In rev-vdW-DF2 it had the lowest surface energy of 12 endings with the film's own formula, of 8 low-index faces that aren't polar, each in its smallest cell. In rev-vdW-DF2's tests of this slab with Cl, CO and an adatom, a finer k-mesh than the energies' moved an energy of adsorption by up to 0.03 eV (1.3%), a wider cell (where the site was the same) by 0.01 eV (0.4%), and more held layers by 0.01 eV (0.6%), where the percentages are of those energies' mean size. In rev-vdW-DF2 3.5% of the bulk crystal's phonon modes are imaginary, down to 125i cm⁻¹, so it may distort, though this slab didn't. By that functional's static energies this ending would take up more N wherever the film is stable, so a lone fragment here binds to a face that would probably be partly covered. Vibrations are taken on a rigid slab, so by the reduced mass the stretch of a bond to one of its N, other than H's, can be a quarter or more too low. The film is taken to be this form of the crystal, though it may grow in another, or be amorphous.", "method": "Plane-wave PAW DFT in our DFT code. rev-vdW-DF2 made the structures and vibrations, from starts that learned potentials proposed, and r²SCAN+rVV10, optB88-vdW and RPBE are single points on those structures. optB88-vdW is close kin to rev-vdW-DF2, so their agreement shows little, and RPBE has no dispersion, so it binds large fragments too weakly. A star marks what is adsorbed. Each fragment is alone in its cell on a clean face, where a film that grows is crowded and rough. Energies are electronic, with no zero-point energy unless they say so. The slab is Mo72N36, with its lowest 72 atoms held, in a cell of 1.08 nm² by 25 Å, with a dipole correction. Its k-mesh is 2×2 shifted for structures and 3×3 shifted for energies, which are extrapolated from a Gaussian smearing of 0.2 eV. Each energy had a search for lower electronic states. rev-vdW-DF2's also tested for a magnet, and the other methods have spin only where it found one. Wavenumbers are with the slab held still, so by the reduced mass the stretch of a bond to one of its atoms is too low, by up to about half where that atom is much the lighter. Reactants and products are each at their lowest found, and apart, from runs that aren't among those timed here. Atoms count as bonded within 1.22 times the sum of their covalent radii plus 0.1 Å, and hollows of different stacking aren't told apart.", "search": "The learned potential PET-MAD began 18 scans and 40 guesses with the bonds half made, and refined the lowest, which it also tried at 24 other places. Another learned potential climbed from 32 copies of the lowest tops. DFT tried 2 of the lowest paths, and a lower one may exist. Moves between sites and conformers are taken to be faster than the step. One calculator jumped between all these structures, which is the likely cause of any warning on its trajectory's energy.", "known_errors": ["Against 15 barriers of small molecules on Ru, Rh, Ir and NiAl, derived from measurements (three are those of functionals that match molecular beams, one of them RPBE), the mean absolute error was 0.41 eV (46% of the mean size) in rev-vdW-DF2, 0.50 (55%) in r²SCAN+rVV10, 0.35 (39%) in optB88-vdW and 0.16 (18%) in RPBE. On average rev-vdW-DF2 put the 7 from the gas 0.56 eV (77%) too low, the 5 splittings on the surface 0.29 eV (31%) too low and the 3 recombinations 0.28 eV (22%) too high. In rev-vdW-DF2, 29 differences between them of over 0.2 eV (0.87 on average) were 58% off, and 86% had the right sign. So rev-vdW-DF2 missed our pass mark (0.2 eV and 25%, with differences under 50% off and 85% right in sign). RPBE met it. Trends between faces are barely tested. No measured case had a halogen, a precursor or a large ligand, or was on Mo or a silicide.", "A random 162 steps were searched again on PET-MAD alone, about three times as hard and from another seed. In rev-vdW-DF2 its top was over 0.1 eV lower (about 14% of a typical barrier) in 24, and that much higher in 11. Only 10 of the lower ones were converged saddles that lead to the products, and those were at most 0.5 eV lower.", "As a test of the program alone, VASP made r²SCAN+rVV10 single points on the same structures for 1099 steps of smaller fragments without spin. Its barriers differed from our DFT code's by a mean 0.004 eV (0.6% of their mean size), and by at most 0.03."], "outcome": "The top is a saddle that was converged on DFT's forces, with a negative curvature along its mode. DFT relaxations from its two sides gave the structures before and after it. Those could stop at 0.05 eV/Å, so either may be a shelf and no true minimum.", "top_above_the_reactants_eV": {"rev-vdW-DF2": 1.33, "r²SCAN+rVV10": 1.36, "optB88-vdW": 1.33, "RPBE": 1.29, "range": "0.07 eV, 5% of their mean size (0.03 eV without RPBE)"}, "reaction_energy_eV": {"rev-vdW-DF2": 0.0, "r²SCAN+rVV10": 0.02, "optB88-vdW": 0.04, "RPBE": 0.13, "range": "0.13 eV, of values near zero (0.04 eV without RPBE)", "signs": "too near zero to tell"}, "rates": {"about": "By transition-state theory, at kT/h over the highest in free energy of the top and the two sides, with no tunnelling, diffusion or count of equivalent paths. Where two fragments meet, a constant is per site, and is to be multiplied by both coverages. The adsorbate's atoms vibrate harmonically on a rigid slab, with imaginary modes and those under 50 cm⁻¹ raised to that, which understates the entropy of what is loosely bound.", "°C": [200, 300, 400], "forward": {"rev-vdW-DF2_zero_point_change_to_the_top_eV": -0.2, "rev-vdW-DF2_prefactor_over_the_top_at_300_°C_per_s": "1.5e+13", "log10_rate_constant_per_s": {"rev-vdW-DF2": [1.0, 3.2, 4.8], "r²SCAN+rVV10": [0.7, 3.0, 4.5], "optB88-vdW": [1.0, 3.2, 4.8], "RPBE": [1.4, 3.6, 5.0], "range": [0.7, 0.6, 0.5], "range_without_RPBE": [0.3, 0.2, 0.3]}}, "backward": {"rev-vdW-DF2_zero_point_change_to_the_top_eV": 0.03, "rev-vdW-DF2_prefactor_over_the_top_at_300_°C_per_s": "1.0e+13", "log10_rate_constant_per_s": {"rev-vdW-DF2": [-1.5, 1.0, 2.8], "r²SCAN+rVV10": [-1.5, 1.0, 2.8], "optB88-vdW": [-1.0, 1.4, 3.2], "RPBE": [0.3, 2.6, 4.1], "range": [1.8, 1.6, 1.3], "range_without_RPBE": [0.5, 0.4, 0.4]}}}, "in_rev-vdW-DF2": {"apart": {"CNH2*": "C to 4 Mo; N to 1 Mo", "CNH*": "C to 4 Mo; N to 2 Mo", "H*": "H to 4 Mo"}, "along_the_path": {"before": {"eV_against_the_top_on_the_structures_mesh": -1.33, "parting_N2–H4_Å": 1.02, "bonded": "C to 4 Mo; N to 1 Mo"}, "top": {"eV_against_the_top_on_the_structures_mesh": 0.0, "parting_N2–H4_Å": 1.52, "bonded": "C to 4 Mo; N to 1 Mo; H to 1 Mo"}, "after": {"eV_against_the_top_on_the_structures_mesh": -1.15, "parting_N2–H4_Å": 3.6, "bonded": "C to 4 Mo; N to 1 Mo; H to 4 Mo"}}, "at_the_top": {"bonds_to_the_slab_Å": {"C1–Mo(s)": [2.17, 2.23, 2.24, 2.33], "N2–Mo(s)": [2.35], "H4–Mo(s)": [1.8]}, "own_bonds_Å": {"C1–N2": 1.38, "N2–H3": 1.03}, "bader_charge_e": -1.06, "bader_charges_e": {"C1": -0.4, "N2": -0.96, "H3": 0.34, "H4": -0.04}, "work_function_eV": {"clean": 4.15, "with_it": 4.15}, "d_band_centre_of_the_bonded_atoms_when_clean_eV": -0.3, "largest_move_of_a_slab_atom_Å": 0.18, "wavenumbers_cm-1": "1108i 187 225 340 430 504 573 881 1116 1165 1607 3221", "structure_Å": "C1 0.00 0.00 0.75; N2 0.64 0.52 1.85; H3 0.08 1.23 2.36; H4 1.79 1.47 1.54; Mo(s) -1.49 -1.49 -0.25; Mo(s) 1.39 1.37 -0.21; Mo(s) -1.52 1.29 -0.26; Mo(s) 1.28 -1.54 -0.26"}}, "doubts": ["Some of these results are doubtful; see the notes after them."], "notes_on_the_results": {"doubts": ["CNH* had the program's warning on its electronic state: density in vacuum."]}, "run_times": ["a search for a fragment's poses with the learned potential PET-MAD (112 atoms): 201 s on 16 vCPUs (AMD EPYC).", "a search for a step's saddles with the learned potential PET-MAD (112 atoms): 920 s on 16 vCPUs (AMD EPYC).", "rev-vdW-DF2 search for a saddle and its ends in our DFT code, with the learned potential PET-MAD choosing the steps (112 atoms): 2,402 s on 16 vCPUs (Intel Xeon).", "rev-vdW-DF2 relaxation of a slab in our DFT code (108 atoms): 56 s on 16 vCPUs (AMD EPYC).", "rev-vdW-DF2 single point on a slab in our DFT code, with a search for lower electronic states, 3 runs (108 to 112 atoms): 35 to 647 s each on 16 vCPUs (AMD EPYC, Intel Xeon).", "r²SCAN+rVV10 single point on a slab in our DFT code, with a search for lower electronic states, 2 runs (108 to 112 atoms): 216 to 332 s each on 16 vCPUs (AMD EPYC, Intel Xeon).", "optB88-vdW single point on a slab in our DFT code, with a search for lower electronic states, 2 runs (108 to 112 atoms): 209 to 247 s each on 16 vCPUs (Intel Xeon).", "RPBE single point on a slab in our DFT code, with a search for lower electronic states, 2 runs (108 to 112 atoms): 84 to 180 s each on 16 vCPUs (Intel Xeon).", "searches for saddles and their ends with a learned potential, and not DFT (112 atoms): 15 s on one shared H100.", "rev-vdW-DF2 force constants of an adsorbate by finite differences in our DFT code (112 atoms): 463 s on 16 vCPUs (AMD EPYC)."]}